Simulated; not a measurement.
{"formula": "BaRhV2O8", "space_group": "P-3", "property": "effective masses", "method": {"name": "r²SCAN without spin–orbit coupling or phonons, as the bare bands' conductivity masses, averaged over each edge's carriers at 300 K", "program": "The DFT code and BoltzTraP2 26.3.1", "known_error": "We have no test on magnets or on bands as narrow as its electrons' and holes', whose masses depend strongly on the functional, and whose real carriers often hop as small polarons."}, "notes": ["A carrier's mass is the harmonic mean over directions.", "The distance to the next band is the least at one k-point, among the states within 0.1 eV of the edge.", "The moments are held in their order, which a real crystal may have lost at 300 K. Another order, even of nearly the same energy, can halve or double a heavy mass.", "Values are capped at 50 mₑ. A heavier mass is only rough, and the interpolation's noise can make it far too light.", "The remaining notes are on the crystal's structure and ground state.", "r²SCAN can choose the wrong magnetic order, or give one to a crystal that really has none."], "caution": "Some of these results are doubtful; see the notes after them.", "structure": {"cell": {"a": 5.223, "c": 7.322}, "sites": [["Ba", "1a", 0, 0, 0], ["Rh", "1b", 0, 0, 0.5], ["V", "2d", "1/3", "2/3", 0.2743], ["O", "2d", "1/3", "2/3", 0.0485], ["O", "6g", 0.0521, 0.3186, 0.3365]], "relaxed_in": "r²SCAN", "starting_structure": "a calculated one from the Alexandria database"}, "values": {"electron_mass_mₑ": 21, "electron_masses_by_direction_mₑ": {"in the ab plane": 14, "along c": "over 50"}, "electron_density_of_states_mass_mₑ": 18, "effective_density_of_conduction_states_at_300_K_per_cm3": 1.9e+21, "distance_to_the_next_conduction_band_of_its_spin_eV": 1.75, "hole_mass_mₑ": 7.2, "hole_masses_by_direction_mₑ": {"in the ab plane": 4.8, "along c": "over 50"}, "hole_density_of_states_mass_mₑ": 13, "effective_density_of_valence_states_at_300_K_per_cm3": 1.2e+21, "distance_to_the_next_valence_band_of_its_spin_eV": 0.06}, "ground_state": {"method": "r²SCAN", "program": "dft", "energy_above_hull_meV_per_atom": 66, "magnetic_order": "antiferromagnetic", "kind_of_order_is_decided_in_this_method": false}, "notes_on_the_results": {"notes": ["Electrons: 14.3 mₑ in the ab plane and 2400 along c, with a harmonic mean of 21.4. Their density-of-states mass, with all bands and valleys, is 17.8 mₑ. At the edge's own wavevector, the next band of its spin lies 1.94 eV higher. Among the states within 0.1 eV of the edge, that vertical distance falls to about 1.75 eV.", "Holes: 4.83 mₑ in the ab plane and 550 along c, with a harmonic mean of 7.21. Their density-of-states mass, with all bands and valleys, is 13.0 mₑ. At the edge's own wavevector, the next band of its spin lies 0.23 eV lower. Among the states within 0.1 eV of the edge, that vertical distance falls to about 0.06 eV.", "The gap of these bands, 0.25 eV, is well under HSE06's, 1.56, but HSE06 can overstate the gaps of such compounds, so either may be the nearer.", "The real crystal may be a metal, without these band edges.", "The magnetic cell is twice as large as the crystal's primitive cell. That folds the bands, so the next band can be the same one, brought from another wavevector.", "The remaining notes are on the crystal's structure and ground state.", "The magnetic order is undecided, since the lowest states are too close to rank with confidence.", "The gap depends on the order: in r²SCAN and on the same k-points, another state, with a net moment of 1.0 μB per formula unit, has a gap that is 0.07 eV narrower.", "Without a U, the gap in r²SCAN of a compound with moments on an open d shell can be several times too narrow.", "The ground state leaves out spin–orbit coupling, which is strong on Rh, and can change or remove the moments, and with them the order and any gap."]}, "run_times": {"this_property": ["r²SCAN single point with band energies, 5 runs (24 atoms, 147 k-points, spin-polarised): from 14 s (bands at 2 k-points) to 81 s (bands at 320 k-points) on 16 vCPUs (AMD EPYC), summing to 3.9 min.", "BoltzTraP2, band interpolation and Boltzmann transport (24 atoms, 10 bands, 212 irreducible k-points): 5 s on 4 vCPUs (AMD EPYC).", "Together these used 63 vCPU-minutes."]}}